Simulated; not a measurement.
{"formula": "VCo2Ni", "space_group": "P4/mmm", "property": "electric field gradients and quadrupole couplings", "method": {"name": "r²SCAN", "program": "our DFT code", "known_error": "In our tests on 74 crystals, none a known magnet or with a U, 83 quadrupole couplings lay typically 10% from the measured ones, but small ones can be far off, and in four salts with nearly degenerate d orbitals Fe's Mössbauer splittings were mostly 1.6 to 3 times too large."}, "notes": ["The gradients are for atoms at rest. Vzz is the tensor's principal value of largest size. A coupling is the size of eQVzz/h, for the isotope's tabulated quadrupole moment Q (Stone, IAEA, INDC(NDS)-0833, 2021).", "The gradient at Ni is less sure than the known error says. In our repeats of gradients over 0.3 × 10²¹ V/m² that passed our other checks, our DFT code's and VASP's sizes differed by over a quarter at 17 of 48 sites of Ni and 12 of 44 of Ir, against 4% of all others.", "The gradients are those of the magnetic state, whose order, uneven filling of the orbitals or slight distortion can give a site a gradient or an asymmetry that the structure's symmetry forbids. Where it makes a site's atoms differ, the largest is given. An NQR line leaves out the hyperfine field of that order, which would split it.", "The remaining notes are on the crystal's structure and ground state.", "r²SCAN puts the magnetic metals Cr, Fe and Co too low in energy beside many of their compounds, so one that has been made can seem unstable, most of all where that element is among its competing phases.", "r²SCAN can give a metal moments that are too large, or that the real one lacks, and can choose the wrong order."], "caution": "Some of these results are doubtful; see the notes after them.", "structure": {"cell": {"a": 3.533, "c": 3.485}, "sites": [["V", "1a", 0, 0, 0], ["Co", "2e", 0, 0.5, 0.5], ["Ni", "1c", 0.5, 0.5, 0]], "relaxed_in": "r²SCAN", "starting_structure": "a calculated one from the Alexandria database"}, "values": {"sites": {"V": {"Vzz_1e21_V_per_m2": -0.02}, "Co": {"Vzz_1e21_V_per_m2": -1.7, "asymmetry": 0.22, "isotope": "59Co", "quadrupole_coupling_size_MHz": 17.2, "highest_NQR_line_MHz": 3.67}, "Ni": {"Vzz_1e21_V_per_m2": -1.57, "asymmetry": 0.0, "isotope": "61Ni", "quadrupole_coupling_size_MHz": 6.16, "highest_NQR_line_MHz": 3.08}}}, "ground_state": {"method": "r²SCAN", "program": "our DFT code", "energy_above_hull_meV_per_atom": 21, "magnetic_order": "ferrimagnetic"}, "notes_on_the_results": {"notes": ["By Löwdin's projections, V's d orbitals hold 3.95 electrons, and dxy + dx²−y² − (dxz + dyz)/2 − dz² is 0.00, with z along the axis of Vzz. These counts move charge from anions to cations, so they compare only between sites with like neighbours, and to about 0.03 electron. A positive imbalance makes Vzz more positive, but uneven p orbitals, which aren't counted, often outweigh it.", "At Co and Ni, a coarser mesh of k-points may change the gradient by up to a quarter, or by 0.04 × 10²¹ V/m² where it is small.", "At V the asymmetry comes out as 0.00, with Vzz along c, and 51V's coupling and highest NQR line as 0.027 and 0.006 MHz. Only Vzz is given as a value, and it shows only that the gradient is near zero, since in a metal so small a one may be mostly the k-mesh's noise.", "The remaining notes are on the crystal's structure and ground state.", "Another structure of this formula, one from the Materials Project in space group R-3m, lies 7 meV per atom below the crystal."]}, "run_times": {"this_property": ["Our DFT code, r²SCAN single point with electric field gradients, 2 runs (4 atoms, spin-polarised): 58 s (9,072 k-points) and 1.9 min (22,528 k-points) on 16 vCPUs.", "Our DFT code, r²SCAN single point (4 atoms, 4,732 k-points, spin-polarised): 90 s on 4 vCPUs (AMD EPYC).", "Together these used 51 vCPU-minutes."]}}